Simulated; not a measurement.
{"formula": "Ba3PaTi2O9", "space_group": "P-3m1", "property": "Bader charges", "method": {"name": "r²SCAN, with Bader's analysis of the density", "program": "our DFT code", "known_error": "In our tests on over 100 crystals, our DFT code's and VASP's mean charges of an element differed by 0.01 e in the median, and by about 0.3 e at most, in perchlorates, where our DFT code's match a calculation with all the electrons."}, "notes": ["A Bader charge is not an oxidation state: in a salt it's usually smaller, and in an alloy it also counts how the atoms share the space.", "Our own script averages the atoms' charges, and gives any maximum of the density on a bond between two like atoms of a non-metal or metalloid to those atoms.", "Electrons between the atoms, as in an electride, count as an atom's unless the density has a maximum there.", "The values leave out spin–orbit coupling.", "The remaining notes are on the crystal's structure and ground state.", "Few compounds of Pa have been made, so a missing competing phase is likelier than usual.", "Without a U, r²SCAN can turn an insulating oxide or halide with moments into a metal.", "r²SCAN can give a metal moments that are too large, or that the real one lacks, and can choose the wrong order."], "caution": "The crystal's structure or ground state is in some doubt; see the notes after the results.", "values": {"mean_charges_e": {"Ba": 1.57, "Pa": 2.83, "Ti": 2.2, "O": -1.33}, "mean_basin_volumes_Å3": {"Ba": 21.8, "Pa": 14.9, "Ti": 7.4, "O": 13.1}}, "structure": {"cell": {"a": 5.84, "c": 7.218}, "sites": [["Ba", "1a", 0, 0, 0], ["Ba", "2d", "1/3", "2/3", 0.3188], ["Pa", "1b", 0, 0, 0.5], ["Ti", "2d", "1/3", "2/3", 0.8504], ["O", "3e", 0.5, 0, 0], ["O", "6i", 0.1728, 0.8272, 0.678]], "relaxed_in": "r²SCAN", "starting_structure": "a calculated one from the Alexandria database"}, "ground_state": {"method": "r²SCAN", "program": "our DFT code", "energy_above_hull_meV_per_atom": 0, "magnetic_order": "ferromagnetic", "kind_of_order_is_decided_in_this_method": false}, "notes_on_the_results": {"notes": ["The remaining notes are on the crystal's structure and ground state.", "The magnetic order is undecided, since the lowest states are too close to rank with confidence.", "The Ti ions lie on a symmetry axis and, by a rough count from the net moment, may have their d level partly filled, and no run started from a Jahn–Teller distortion that alternates from ion to ion. So r²SCAN could have missed a gap that needs such a distortion, or an order of the orbitals or charges.", "The ground state's Fermi level lies about 0.3 eV above a gap of about 2.8 eV, with 1 electron between them for every 15 atoms."]}, "run_times": {"this_property": ["Our DFT code, r²SCAN single point with Bader charges (15 atoms, 486 k-points, spin-polarised): 20 s on 16 vCPUs (Intel Xeon)."]}}